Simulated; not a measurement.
{"formula": "BaLa2F8", "space_group": "P4/mmm", "property": "orbital make-up of the electronic states", "method": {"name": "r²SCAN, with Löwdin's projections of the states", "program": "our DFT code", "known_error": "In our tests on 61 crystals, our DFT code and VASP agreed within 0.05 eV on a centre and 1 point on a share nine times in ten, but another choice of orbitals often changes a share by 10 to 60% of itself, and typically moves a centre by 0.1 eV, or by 0.3 for an early metal's d and 0.7 for a metal's p."}, "notes": ["Our DFT code projects the states on free atoms' orbitals, made orthogonal by Löwdin's method, and our own script averages over energy, so counts and shares are approximate.", "A shell's centre is the mean energy of the middle 80% of its filled states, over all its element's atoms, and its marks are the means around their 10% and 90% points. Its count includes its share of the bonds, so a formally empty shell has one too.", "What a shell has below the lowest energy that is counted, as in the 2s bands of N, O and F, is left out, so its count can be short.", "Energies are from the valence-band top, and states are counted down to −12 eV, or −17 for Ba 5p. A shell may have gaps between its marks, so its centre is a mean and needn't be a level. Weight in a distant band can pull a mark far out, and the centre too.", "The shares of the highest filled and the lowest empty state are means over any states that are degenerate with them. Those within 0.3 eV can differ, since a flatter band nearby can outweigh that state.", "The rest of the states lies in shells that aren't named, such as most elements' outer s, or in no orbital, as between the atoms. Most metals' empty p shells aren't projected on, so their neighbours' counts and shares take in part of that weight.", "The empty d shell of Ba is projected on for the shares, and not for the counts.", "The d shells of Ba and La are wide enough to take in part of the neighbours' states, so their weight in the filled states can be too high.", "The f shell of La is empty in the free atom, so its count is mixed in from other states, and its weight in the filled states depends much on the projection.", "r²SCAN puts the empty f levels of La too low, so their share of the lowest empty states can be too high.", "These states are calculated without spin–orbit coupling, which would split Ba 5p.", "The remaining notes are on the crystal's structure and ground state.", "The gap of a halide in r²SCAN is typically 25 to 35% too narrow, by our tests."], "caution": "The crystal's structure or ground state is in some doubt; see the notes after the results.", "values": {"filled_shells": {"Ba 5p": {"electrons_per_atom": 5.9, "centre_eV": -8.37, "lower_mark_eV": -8.4, "upper_mark_eV": -7.1}, "La 5d": {"electrons_per_atom": 0.9, "centre_eV": -1.86, "lower_mark_eV": -2.3, "upper_mark_eV": -1.1}, "La 4f": {"electrons_per_atom": 0.2, "centre_eV": -0.98, "lower_mark_eV": -1.8, "upper_mark_eV": -0.5}, "F 2p": {"electrons_per_atom": 5.6, "centre_eV": -1.09, "lower_mark_eV": -2.1, "upper_mark_eV": -0.4}}, "shares_within_0.3_eV_of_the_valence_band_top_percent": {"F 2p": 99}, "shares_within_0.3_eV_of_the_conduction_band_bottom_percent": {"La 4f": 95, "La 5d": 2, "Ba 5d": 1, "F 2p": 1, "the rest": 1}, "shares_of_the_highest_filled_state_percent": {"F 2p": 100}, "shares_of_the_lowest_empty_state_percent": {"La 4f": 84, "Ba 5d": 15}}, "structure": {"cell": {"a": 5.757, "c": 6.302}, "sites": [["Ba", "1a", 0, 0, 0], ["La", "2e", 0, 0.5, 0.5], ["F", "8r", 0.2419, 0.2419, 0.288]], "relaxed_in": "r²SCAN", "starting_structure": "a calculated one from the Alexandria database"}, "ground_state": {"method": "r²SCAN", "program": "our DFT code", "energy_above_hull_meV_per_atom": 102, "magnetic_order": "none"}, "notes_on_the_results": {"notes": ["The highest energy at which Ba 5p holds most of the states is −8.30 eV, and the next band begins 5.90 eV above that.", "The remaining notes are on the crystal's structure and ground state.", "Another structure of this formula, one built by analogy with a form of BaY₂F₈, in space group C2/m, lies 64 meV per atom below the crystal."]}, "run_times": {"this_property": ["Our DFT code, r²SCAN single point with density of states, 2 runs (11 atoms, 100 k-points, 900-point k-mesh for the density of states): 9 to 17 s each on 16 vCPUs (AMD EPYC).", "Of these, the runs added for the analysis of the shells (methods run: r²SCAN) used 4.5 vCPU-minutes.", "Of these, the runs added for the analysis of the band edges (methods run: r²SCAN) used 2.4 vCPU-minutes.", "A calculation may also rest on runs that weren't added for it."]}}